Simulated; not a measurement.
{"formula": "ZnRe2O8", "space_group": "P-3m1", "property": "electric field gradients and quadrupole couplings", "method": {"name": "r²SCAN+rVV10", "program": "dft", "known_error": "In our tests on 74 crystals, 83 quadrupole couplings of various elements lay typically 10% from the measured ones, and within 25% four times in five, though small ones can be far off."}, "notes": ["The gradients are for atoms at rest. Vzz is the tensor's principal value of largest size. A coupling is the size of eQVzz/h, for the isotope's tabulated quadrupole moment Q (Stone, IAEA, INDC(NDS)-0833, 2021). A site's number counts its element's sites in the structure's order. The gradients are calculated with harder PAW data than usual, which can change the gradients at elements other than Re by about a tenth.", "Spin–orbit coupling is left out, which can move the gradients at and beside Re. In our tests it moved some heavy elements' by next to nothing, and Bi's in Bi₂Se₃ by over half.", "The remaining notes are on the crystal's structure and ground state.", "The gap in r²SCAN+rVV10 is typically 20 to 30% too narrow, by our tests."], "values": {"sites": {"Zn": {"Vzz_1e21_V_per_m2": -0.026, "asymmetry": 0.0, "isotope": "67Zn", "quadrupole_coupling_size_MHz": 0.077, "highest_NQR_line_MHz": 0.023}, "Re": {"Vzz_1e21_V_per_m2": 1.73, "asymmetry": 0.0, "Vzz_axis": "along c (towards a neighbouring O)", "isotope": "187Re", "quadrupole_coupling_size_MHz": 81.2, "highest_NQR_line_MHz": 24.4}, "O1": {"Vzz_1e21_V_per_m2": 2.12, "asymmetry": 0.0, "isotope": "17O", "quadrupole_coupling_size_MHz": 1.31, "highest_NQR_line_MHz": 0.394}, "O2": {"Vzz_1e21_V_per_m2": 4.8, "asymmetry": 0.14, "isotope": "17O", "quadrupole_coupling_size_MHz": 2.97, "highest_NQR_line_MHz": 0.888}}}, "structure": {"cell": {"a": 5.714, "c": 6.002}, "sites": [["Zn", "1a", 0, 0, 0], ["Re", "2d", "1/3", "2/3", 0.2905], ["O", "2d", "1/3", "2/3", 0.5757], ["O", "6i", 0.1682, 0.8318, 0.1962]], "relaxed_in": "r²SCAN+rVV10", "starting_structure": "a calculated one from the Materials Project"}, "ground_state": {"method": "r²SCAN+rVV10", "program": "dft", "energy_above_hull_meV_per_atom": 0, "magnetic_order": "none"}, "notes_on_the_results": {"notes": ["By Löwdin's projections, Re's d orbitals hold 4.57 electrons, and dxy + dx²−y² − (dxz + dyz)/2 − dz² is −0.04, with z along the axis of Vzz. These counts move charge from anions to cations, so they compare only between sites with like neighbours, and to about 0.03 electron. A positive imbalance makes Vzz more positive, but uneven p orbitals, which aren't counted, often outweigh it.", "The remaining notes are on the crystal's structure and ground state.", "The crystal's relaxation began in space group P-3 with 11 atoms in the primitive cell, and ended within 0.03 Å of the higher symmetry of space group P-3m1."]}, "run_times": {"this_property": ["r²SCAN+rVV10 single point with electric field gradients (11 atoms, 288 k-points, 800 eV cutoff): 36 s on 4 vCPUs (AMD EPYC).", "r²SCAN+rVV10 single point (11 atoms, 288 k-points): 16 s on 4 vCPUs (AMD EPYC).", "Together these used 3.5 vCPU-minutes."]}}